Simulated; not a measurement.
{"formula": "CaNi2Al4", "space_group": "Pnma", "property": "optical response and colour of a metal", "method": {"name": "r²SCAN", "program": "dft", "known_error": "In our tests on 21 metals, its reflectance near 633 nm missed the measured one by 4 percentage points in the median, but by 19 to 28 in copper, TiN and AuAl₂, and in an earlier test by 38 in VN."}, "notes": ["The spectrum is that of independent particles, without local fields or spin–orbit coupling. The free electrons' damping isn't calculated, but taken as 0.1 eV. The transitions between bands are smeared by 0.1 eV, and their lifetimes, which would smooth peaks and dips, are left out.", "A reflectance is a flat surface's at normal incidence, and the colour is that of its mirror reflection in daylight. They and ε are means over polarisations. The film is free-standing and has that mean ε, and the sunlight is AM1.5G. The sphere is far smaller than the wavelength, and a value for a range is a mean over photon energy. The dip is the lowest clear local minimum from 390 to 750 nm, and its place is only rough.", "The lowest plasmon is taken as the first energy at which ε₁ rises through zero with an ε₂ under 2, or under 5 if that zero is sharp. The strongest peak of energy loss can lie far higher. Over 8 eV ε₁ often grazes zero, so the plasmon can be many eV wide, and another zero could have counted. Its energy hasn't been tested against measurement."], "structure": {"cell": {"a": 16.73, "b": 4.13, "c": 6.415}, "sites": [["Ca", "4c", 0.1389, 0.25, 0.0218], ["Ni", "4c", 0.2176, 0.25, 0.5337], ["Ni", "4c", 0.4618, 0.25, 0.7496], ["Al", "4c", 0.0733, 0.25, 0.5015], ["Al", "4c", 0.3029, 0.25, 0.231], ["Al", "4c", 0.3128, 0.25, 0.831], ["Al", "4c", 0.4686, 0.25, 0.3344]], "relaxed_in": "r²SCAN", "starting_structure": "a guess, made by putting other elements into a known structure and scaling its cell"}, "values": {"unscreened_plasma_energy_of_free_electrons_eV": 4.23, "least_unscreened_plasma_energy_over_polarisations_eV": 2.32, "polarisation_of_plasmon_and_onset": "along b", "lowest_plasmon_eV": 15.48, "interband_onset_eV": null, "reflectance_percent": {"450 nm": 47, "550 nm": 48, "633 nm": 62, "650 nm": 65}, "permittivity_at_633_nm": {"ε1": -8.4, "ε2": 11}, "dip_in_reflectance": {"wavelength_nm": 480, "reflectance_percent": 45}, "interband_ε2": {"0.5 eV": 109, "0.75 eV": 73, "1 eV": 45, "1.25 eV": 30, "1.5 eV": 21, "2 eV": 10, "3 eV": 14, "5 eV": 7.2}, "plasmonic_quality_−ε1/ε2_at_633_nm": 0.77, "colour_CIELAB": {"L*": 76, "a*": 9, "b*": 4, "C*": 9}, "sunlight_absorbed_by_an_opaque_piece_percent": 34, "daylight_through_a_10_nm_film_percent": 38, "width_of_hyperbolic_range_eV": 0.0, "absorption_of_a_small_sphere_in_water_um2_per_um3": {"400 to 700 nm": 20, "700 to 1350 nm": 4.0}, "mean_interband_ε2_from_800_to_2500_nm": 52}, "ground_state": {"method": "r²SCAN", "program": "dft", "energy_above_hull_meV_per_atom": 122, "magnetic_order": "none"}, "notes_on_the_results": {"notes": ["The free electrons' plasma energy is 4.23 eV (2.3 along a, 6.0 along b and 3.6 along c). The plasmon is given for light polarised along b, where the crystal conducts best. That polarisation's ε₁ first rises through zero at 2.15 eV, but with an ε₂ of 7.6 that is too damped to count as a plasmon. The lowest zero that is sharp, or has little loss, is the plasmon at 15.48 eV.", "Up to 8 eV, the mean ε₂ of the transitions between bands has a local peak of 15 at 2.9 eV. For light polarised along b, the ε₂ of the transitions between bands is already over 1 at 0.3 eV, the lowest energy that is looked at, so no onset is given. A clear window, in which it stays under 1 just above the plasmon, is looked for only where the plasmon lies under 5 eV.", "At 633 nm, by axis, ε is −10 + 11i along a, −4.2 + 7.6i along b and −11 + 14i along c. Depending on the polarisation, it reflects 67% along a, 53% along b and 67% along c, a contrast of 14 points.", "The absorption of a small sphere of it in water has no strong, clear peak between 0.5 and 5 eV, but rises to 73 μm² per μm³ by 5 eV. The sphere's plasmon needs ε₁ near −3.5 and a small ε₂.", "From 2.15 eV to 2.88 eV, ε₁ is negative for one polarisation and positive for another, and that is the widest of several such stretches. But to count as hyperbolic it has to be larger in size than ε₂ in both, and no such range is 0.05 eV wide. Within that stretch it comes nearest at 2.37 eV, where ε is −2.0 + 11i along a, 3.7 + 10i along b and −3.9 + 11i along c."]}, "run_times": {"this_property": ["r²SCAN single point with independent-particle optics (28 atoms, 140 k-points, 70-point k-mesh for the optics, 317 bands, k·p interpolation between the k-points): 73 s on 16 vCPUs (AMD EPYC)."]}}